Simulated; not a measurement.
{"formula": "EuZn13", "space_group": "Fm-3c", "property": "optical response and colour of a metal", "method": {"name": "r²SCAN", "program": "dft", "known_error": "In our tests on 21 metals, its reflectance near 633 nm missed the measured one by 4 percentage points in the median, but by 19 to 28 in copper, TiN and AuAl₂, and in an earlier test by 38 in VN."}, "notes": ["The spectrum is that of independent particles, without local fields or spin–orbit coupling. The free electrons' damping isn't calculated, but taken as 0.1 eV. The transitions between bands are smeared by 0.1 eV, and their lifetimes, which would smooth peaks and dips, are left out.", "A reflectance is a flat surface's at normal incidence, and the colour is that of its mirror reflection in daylight. They and ε are means over polarisations. The film is free-standing and has that mean ε, and the sunlight is AM1.5G. The sphere is far smaller than the wavelength, and a value for a range is a mean over photon energy.", "These are the figures of the magnetic order that is given, and can change much with that order. The plasma energy and colour can be far off if the moments are false. r²SCAN misplaces the f levels of Eu, so the transitions from or to them are unreliable.", "The lowest plasmon is taken as the first energy at which ε₁ rises through zero with an ε₂ under 2, or under 5 if that zero is sharp. The strongest peak of energy loss can lie far higher. Over 8 eV ε₁ often grazes zero, so the plasmon can be many eV wide, and another zero could have counted. Its energy hasn't been tested against measurement.", "The remaining notes are on the crystal's structure and ground state.", "r²SCAN puts Eu's filled 4f levels too high, which narrows the gap of a compound of divalent Eu or closes it, and its volume can be 5% too small.", "r²SCAN can choose the wrong magnetic order in a metal."], "values": {"unscreened_plasma_energy_of_free_electrons_eV": 3.55, "lowest_plasmon_eV": 11.65, "interband_onset_eV": null, "reflectance_percent": {"450 nm": 70, "550 nm": 68, "633 nm": 67, "650 nm": 67}, "permittivity_at_633_nm": {"ε1": -5.0, "ε2": 42}, "interband_ε2": {"0.5 eV": 57, "0.75 eV": 46, "1 eV": 52, "1.25 eV": 59, "1.5 eV": 46, "2 eV": 41, "3 eV": 22, "5 eV": 3.9}, "plasmonic_quality_−ε1/ε2_at_633_nm": 0.12, "colour_CIELAB": {"L*": 86, "a*": 0, "b*": -1, "C*": 1}, "sunlight_absorbed_by_an_opaque_piece_percent": 33, "daylight_through_a_10_nm_film_percent": 10, "absorption_of_a_small_sphere_in_water_um2_per_um3": {"400 to 700 nm": 7.9, "700 to 1350 nm": 2.8}, "mean_interband_ε2_from_800_to_2500_nm": 51}, "structure": {"cell": {"a": 12.045}, "sites": [["Eu", "8a", 0.25, 0.25, 0.25], ["Zn", "8b", 0, 0, 0], ["Zn", "96i", 0, 0.1202, 0.1793]], "relaxed_in": "r²SCAN", "starting_structure": "a measured one from the Crystallography Open Database"}, "ground_state": {"method": "r²SCAN", "program": "dft", "energy_above_hull_meV_per_atom": 1, "magnetic_order": "ferromagnetic"}, "notes_on_the_results": {"notes": ["The mean ε₁ first rises through zero at 0.59 eV, but with an ε₂ of 54 that is too damped to count as a plasmon. The lowest zero that is sharp, or has little loss, is the plasmon at 11.65 eV.", "Up to 8 eV, the mean ε₂ of the transitions between bands has a local peak of 60 at 1.2 eV. It is already over 1 at 0.3 eV, the lowest energy that is looked at, so no onset is given. A clear window, in which it stays under 1 just above the plasmon, is looked for only where the plasmon lies under 5 eV.", "The absorption of a small sphere of it in water has no strong, clear peak between 0.5 and 5 eV, but rises to 76 μm² per μm³ by 5 eV. The sphere's plasmon needs ε₁ near −3.5 and a small ε₂."]}, "run_times": {"this_property": ["r²SCAN single point with independent-particle optics (28 atoms, 6×6×6 k-mesh, 336 bands, k·p interpolation between the k-points, spin-polarised): 1.7 min on 16 vCPUs (AMD EPYC)."]}}